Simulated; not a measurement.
{"material": "A stack of MoSe₂, MoSe₂ and WSe₂, from the bottom, stacked as AbA BcB CbC", "series": ["A stack of MoSe₂, MoSe₂ and WSe₂, from the bottom: the stacking changes"], "method": "Plane-wave PAW DFT in VASP, with static nuclei and a dipole correction, for a free-standing stack. It's relaxed in r²SCAN+rVV10 at 380 eV and 12×12 k-points, and again in each of rev-vdW-DF2, optB86b-vdW and LDA, on that method's own lattice. The layers are strained to one lattice, at which their tensions cancel, so there is no moiré. HSE06-D3(BJ) gives single points on the r²SCAN+rVV10 structures, at 350 eV and 9×9 k-points. Levels are generalised Kohn–Sham ones, on the mesh and the lines of symmetry, or for HSE06 on its mesh and at the main method's edges and valleys. Spin–orbit coupling is left out unless it's named, and starts with spin were tried in r²SCAN+rVV10. Each layer's type of structure is assumed, and it may never have been made in that form. The stacking is chosen, and keeps its threefold symmetry. It needn't be the lowest. The FFT grids are set by hand, so that compared runs share them, and VASP warns wherever one is under its accurate size.", "definitions": "A stacking's letters are its planes' sites from the bottom, with capitals for the anions and a space between layers. Two layers are parallel if the sites run the same way from the first plane of each to its second. The binding energy is against the layers alone on the same lattice, per area of one interface, and a spacing is between the facing planes of atoms. The potential's step is the electrostatic potential in the vacuum above less that below, and so is positive where the dipole points up. An electron's vacuum level is that much higher below than above. The polarisation is the dipole per area, which is ε₀ times the step. The moved electrons are those that cross the middle of a gap as the layers are put together.", "known_errors": ["Against measurements, r²SCAN+rVV10's mean absolute error, as a share of their mean, is 16% for the steps of BN's and four dichalcogenides' parallel stacks of 2 to 6 layers (chiefly Wang et al., arXiv:2108.07659, and Cao et al., arXiv:2407.20303; 14 values, mostly too low; 18% in changes between like cases, with 13 of 16 the right way; mark met); 0.3% for hexagonal layers' lattice constants, against their bulk crystals' (11 values, mostly too high; 2.2% in changes between like cases, with 53 of 53 the right way; mark met); 1.6% for the distances between layers' middles, against their bulk crystals' (13 values, mostly too high; 3.4% in changes between like cases, with 67 of 67 the right way; mark met). The marks are our own, and were set beforehand.", "r²SCAN+rVV10's steps are 10% off measured ones in bilayers and 20% in thicker stacks, for BN and dichalcogenides. It puts MoS₂'s above those of WS₂, MoSe₂ and WSe₂, where the one study of all four puts it lowest.", "The LDA has no long-range dispersion. Its binding energies in an early sample of bilayers differ from r²SCAN+rVV10's by 34% (144 cases, mostly below, and 50% at worst).", "Band edges and gaps weren't checked against measurements. These methods' gaps, HSE06's included, are usually under a free layer's quasiparticle gap."], "layers": [{"layer": "MoSe₂", "structure": "trigonal prismatic (H)", "r²SCAN+rVV10": {"own_lattice_constant_A": 3.302, "strain_percent": 0.01, "size_of_its_own_step_V": 0.0}}, {"layer": "WSe₂", "structure": "trigonal prismatic (H)", "r²SCAN+rVV10": {"own_lattice_constant_A": 3.303, "strain_percent": -0.02, "size_of_its_own_step_V": 0.0}}], "each_layer_against_the_one_below": ["parallel", "antiparallel"], "lattice_constant_A": {"r²SCAN+rVV10": 3.303, "rev-vdW-DF2": 3.296, "optB86b-vdW": 3.293, "LDA": 3.247}, "binding_energy_meV_per_A2": {"r²SCAN+rVV10": 21.87, "LDA": 13.32}, "spacings_from_the_bottom_A": {"r²SCAN+rVV10": [3.25, 3.256], "rev-vdW-DF2": [3.155, 3.169], "optB86b-vdW": [3.167, 3.18], "LDA": [3.042, 3.056]}, "potential's_step_mV": {"r²SCAN+rVV10": -13.9, "rev-vdW-DF2": -14.9, "optB86b-vdW": -13.2, "LDA": -24.2, "HSE06-D3(BJ)": -19.9}, "methods_agree_on_its_sign": "yes", "polarisation_pC_per_m": {"r²SCAN+rVV10": -0.123, "rev-vdW-DF2": -0.132, "optB86b-vdW": -0.117, "LDA": -0.214, "HSE06-D3(BJ)": -0.176}, "electrons_moved_up_across_each_gap_1e12_per_cm2": {"r²SCAN+rVV10": [1.42, -0.96]}, "gap_eV": {"r²SCAN+rVV10": 1.204, "rev-vdW-DF2": 1.024, "rev-vdW-DF2 with spin–orbit coupling": 0.891, "optB86b-vdW": 1.048, "LDA": 0.949, "HSE06": 1.595}, "valence_and_conduction_edges_against_the_vacuum_above_eV": {"r²SCAN+rVV10": [-5.223, -4.02], "rev-vdW-DF2": [-5.221, -4.198], "rev-vdW-DF2 with spin–orbit coupling": [-5.091, -4.201], "optB86b-vdW": [-5.186, -4.138], "LDA": [-5.181, -4.232], "HSE06": [-5.42, -3.826]}, "their_places": {"r²SCAN+rVV10": ["Γ, with 12%, 54% and 34% on the layers from the bottom", "0.56 of the way from Γ to K, with 44%, 48% and 8% on the layers from the bottom"], "rev-vdW-DF2 with spin–orbit coupling": ["K, with 0%, 2% and 98% on the layers from the bottom", "0.56 of the way from Γ to K, with 44%, 47% and 9% on the layers from the bottom"], "HSE06": ["Γ, with 11%, 52% and 37% on the layers from the bottom", "K, with 100%, 0% and 0% on the layers from the bottom"]}, "r²SCAN+rVV10_structure": {"cell_A": [[2.8601, -1.6513, 0.0], [2.8601, 1.6513, 0.0], [0.0, 0.0, 31.0]], "fractional_positions": {"Se": "0.0000 0.0000 0.2342; 0.0000 0.0000 0.3413; 0.3333 0.3333 0.4461; 0.3333 0.3333 0.5533; 0.6667 0.6667 0.6584; 0.6667 0.6667 0.7660", "Mo": "0.3333 0.3333 0.2877; 0.6667 0.6667 0.4997", "W": "0.3333 0.3333 0.7122"}}, "run_times": ["r²SCAN+rVV10 relaxation in VASP, 8 runs (3 atoms): 31 to 112 s each on 8 vCPUs (AMD EPYC).", "r²SCAN+rVV10 relaxation in VASP, 5 runs (3 to 9 atoms): 89 to 433 s each on 16 vCPUs (AMD EPYC, Intel Xeon).", "r²SCAN+rVV10 single point and bands in VASP (9 atoms): 489 s on 16 vCPUs (AMD EPYC).", "rev-vdW-DF2 relaxation in VASP, 11 runs (3 to 9 atoms): 29 to 293 s each on 8 vCPUs (AMD EPYC).", "rev-vdW-DF2 single point and bands in VASP (9 atoms): 190 s on 16 vCPUs (AMD EPYC).", "rev-vdW-DF2 single point and bands with spin–orbit coupling in VASP (9 atoms): 429 s on 32 vCPUs (AMD EPYC).", "optB86b-vdW relaxation in VASP, 11 runs (3 to 9 atoms): 61 to 333 s each on 8 vCPUs (AMD EPYC, Intel Xeon).", "optB86b-vdW single point and bands in VASP (9 atoms): 166 s on 16 vCPUs (Intel Xeon).", "LDA relaxation in VASP, 11 runs (3 to 9 atoms): 29 to 202 s each on 8 vCPUs (AMD EPYC).", "LDA single point and bands in VASP (9 atoms): 120 s on 16 vCPUs (Intel Xeon).", "r²SCAN+rVV10 single points with spin in VASP (9 atoms): 573 s on 16 vCPUs (Intel Xeon).", "r²SCAN+rVV10 single points of the layers, together and alone, in VASP (9 atoms): 279 s on 16 vCPUs (Intel Xeon).", "HSE06-D3(BJ) single point in VASP (9 atoms): 3,311 s on 32 vCPUs (Intel Xeon)."]}